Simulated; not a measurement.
{"molecule": "GaMe(O2CH)", "what": "The cross section and rate for the ionisation of (formato)(methyl)gallium by electrons, with its polarisability, in the gas", "formula": "C2H4GaO2", "ligands": {"Me": "methyl", "O2CH": "formato"}, "about": "Each species is calculated as one molecule in vacuum, in its lowest form found. Molecules are chosen to fill series, and some have never been made.", "series": ["The ions of MMe(O2CH), in the gas", "The ions of GaMeX, in the gas", "The ions of GaMeₙ(O2CH), in the gas", "The ions of GaMe₂₋ₙ(O2CH)ₙ, in the gas"], "method": {"structure": "The lowest form found of the neutral, a doublet, from starts that the learned potential OrbMol-v2 proposed. It was relaxed in ωB97X-D3(BJ), in PySCF.", "cross_section": "The binary-encounter-Bethe (BEB) model of Kim and Rudd (Phys. Rev. A 50, 3954), a formula with no fitted constant, on the binding and kinetic energies of Hartree–Fock orbitals from PySCF 2.15.1. Those are in def2-TZVP. The level with the largest share (99%) of the orbital that ωB97X-D3(BJ)'s ion lacks is moved to ωB97M-V's vertical ionisation energy, as is any that lies above that, and the others keep Hartree–Fock's energies, which are often too deep. The rates depend strongly on those levels, so they're rougher than the peak. It's the total over all the ions that a collision gives, but leaves out excitation followed by autoionisation. Orbitals of like energies are listed together. Atoms beyond Ne have that basis uncontracted, and SBKJC core potentials, after Huo and Kim (Chem. Phys. Lett. 319, 576). Ionisation from those cores is left out.", "on_G₀W₀'s_levels": "The same sum, on ωB97X-D3(BJ)'s orbitals in that basis, with their binding energies from PySCF's G₀W₀ (density-fitted, by analytic continuation), and with no level moved. Each estimates a band of the photoelectron spectrum, without spin–orbit coupling, though beyond about 20 eV a real band often breaks up into satellites. Levels that DFT puts deeper than 40 eV only keep DFT's energies, and are marked so. A level's make-up is Löwdin's, in the free atoms' orbitals. Each spin has levels of its own, which only roughly stand for the ion's multiplets.", "dipole_and_polarisability": "ωB97M-V without its VV10 term, in PySCF, with all electrons in x2c-TZVPPall and diffuse functions. The polarisability is the electronic part alone, from the dipole in small static fields."}, "checks_against_measurements": ["On 13 measured peak cross sections of main-group molecules (etchants, CO2 and halides of Si, Ga, Ge and Sn), BEB on Hartree–Fock's levels is off by a mean of 1.54 Å² (20.6%), and it misses the limits that were set beforehand (20% in values, 50% in their differences, and 85% of those with the right sign). Its mean signed error is -9.8%, and its largest is 3.71 Å². Its differences between related molecules are 38% off, and 10 of the 11 that are clearly not zero have the right sign. On those 13, BEB on G₀W₀'s levels is off by 22.7%, and misses the limits too. On 7 more (alcohols, oxides of nitrogen and C2H2), which are too few to judge, the two are off by 12.5% and 20.6%, or 16.1% and 19.5% with a rough value for SiMe4.", "The rates, and the cross sections away from the peak, aren't checked.", "On 240 measured photoelectron bands up to 20 eV, of 50 small closed-shell molecules with no metal (matched in order), G₀W₀ is off by a mean of 0.24 eV (1.6%) and at most 1.0 eV, which passes the limit of 3% that was set beforehand. On 58 measured first bands of closed shells, many with heavy atoms, G₀W₀ is off by a mean of 0.15 eV (1.3%) and at most 0.5 eV, which passes the limit of 3% that was set beforehand. Radicals' aren't checked.", "On 16 measured polarisabilities (of hydrides, halides, three metallocenes and OsO4), ωB97M-V is off by a mean of 0.31 Å³ (3.6%), which passes the limit of 6% that was set beforehand, as do its trends. It had no case like this one, so this counts as unchecked."], "vertical_ionisation_energy_eV": {"ωB97M-V": 7.88, "PBE0-D3(BJ)": 7.89, "r²SCAN-D4": 7.96, "B2GP-PLYP-D3(BJ)": 7.85, "CCSD(T)": 7.88}, "Hartree–Fock_orbitals_[binding_eV,kinetic_eV,electrons]": [[8.4, 26.9, 1, "moved to the ionisation energy"], [11.3, 37.7, 1], [12.4, 42.9, 1], [13.0, 61.8, 2], [13.4, 68.3, 2], [14.7, 37.9, 1], [15.1, 26.7, 3], [15.1, 32.7, 1], [15.6, 37.9, 1], [17.2, 46.9, 2], [18.3, 63.4, 2], [19.7, 58.7, 2], [23.1, 48.5, 2], [25.2, 36.7, 2], [32.0, 349.9, 10], [36.5, 81.3, 2], [39.9, 68.3, 2], [123.2, 166.7, 6], [179.2, 88.6, 2], [307.6, 436.0, 4], [559.8, 794.4, 4]], "BEB_cross_section_Å²": {"8 eV": 0.0155, "10 eV": 0.282, "12 eV": 0.556, "15 eV": 1.23, "20 eV": 3.14, "30 eV": 6.22, "50 eV": 9.09, "70 eV": 9.97, "100 eV": 10.0, "200 eV": 8.45, "500 eV": 5.32, "1000 eV": 3.35}, "its_peak": {"eV": 86, "Å²": 10.1}, "BEB_rate_coefficient_for_Maxwellian_electrons_m³_per_s": {"kT = 2 eV": {"value": 3.4e-16, "with_the_methods'_highest_and_lowest_ionisation_energies": [3.2e-16, 3.4e-16]}, "kT = 3 eV": {"value": 2.1e-15, "with_the_methods'_highest_and_lowest_ionisation_energies": [2.1e-15, 2.1e-15]}, "kT = 5 eV": {"value": 1.2e-14, "with_the_methods'_highest_and_lowest_ionisation_energies": [1.2e-14, 1.2e-14]}, "kT = 10 eV": {"value": 6.4e-14, "with_the_methods'_highest_and_lowest_ionisation_energies": [6.3e-14, 6.4e-14]}}, "on_G₀W₀'s_levels": {"G₀W₀_levels_[binding_eV,kinetic_eV,electrons,make-up]": [[8.0, 30.3, 1, "41% Ga 4p, 29% Ga 4s"], [10.8, 45.4, 1, "43% C 2p, 29% O 2p"], [11.4, 48.7, 1, "40% C 2p, 35% O 2p"], [11.7, 67.7, 4, "98% O 2p"], [13.9, 34.5, 1, "37% C 2p, 23% H 1s"], [14.2, 32.5, 1, "43% C 2p, 27% H 1s"], [14.3, 27.8, 3, "58% C 2p, 36% H 1s"], [14.4, 35.8, 1, "34% Ga 4s, 24% C 2p"], [15.6, 47.2, 2, "58% O 2p, 36% C 2p"], [16.4, 66.0, 2, "71% O 2p"], [17.2, 63.0, 2, "60% O 2p"], [20.7, 48.5, 2, "24% C 2p, 22% O 2p"], [22.3, 46.8, 2, "48% C 2s, 36% H 1s"], [26.3, 349.2, 10, "98% Ga 3d"], [30.8, 80.5, 2, "67% O 2s, 26% C 2p"], [33.9, 68.2, 2, "53% O 2s, 23% C 2s"], [105.2, 165.6, 6, "100% Ga 3p", "DFT's"], [156.1, 87.9, 2, "99% Ga 3s", "DFT's"], [281.4, 435.5, 4, "99% C 1s", "DFT's"], [523.4, 793.8, 4, "100% O 1s", "DFT's"]], "BEB_cross_section_Å²": {"8 eV": 0.00188, "10 eV": 0.241, "12 eV": 0.565, "15 eV": 1.54, "20 eV": 3.84, "30 eV": 7.3, "50 eV": 10.5, "70 eV": 11.4, "100 eV": 11.4, "200 eV": 9.55, "500 eV": 6.01, "1000 eV": 3.79}, "its_peak": {"eV": 84, "Å²": 11.5}, "BEB_rate_coefficient_for_Maxwellian_electrons_m³_per_s": {"kT = 2 eV": 3.5e-16, "kT = 3 eV": 2.4e-15, "kT = 5 eV": 1.5e-14, "kT = 10 eV": 7.5e-14}, "agreement": "Its first level, at 7.98 eV, is 1% above ωB97M-V's vertical ionisation energy. Its peak is 14% above that on Hartree–Fock's levels, and its rate at kT = 3 eV is 13% above theirs."}, "in_ωB97M-V": {"dipole_moment_D": 0.47, "mean_polarisability_Å³": 9.5}, "atoms_in_ωB97X-D3(BJ)_Å": "Ga 0.000 0.000 0.000; C -0.229 -1.406 1.385; H -0.519 -0.921 2.320; H 0.706 -1.949 1.529; H -1.005 -2.111 1.084; O 0.748 1.709 0.900; C -0.416 2.193 0.854; O -1.360 1.521 0.355; H -0.608 3.198 1.250", "run_times": ["ωB97X-D3(BJ) relaxations of a neutral species, with its vibrations, and its single points in four functionals and with spin–orbit coupling, and its ions at that structure, its Hartree–Fock orbitals and its dipole in small fields, in PySCF (9 atoms): 993 s on 4 vCPUs (AMD EPYC).", "ωB97X-D3(BJ) single points of a neutral and its cation, with the neutral's Hartree–Fock orbitals and G0W0 levels, in PySCF (9 atoms): 120 s on 4 vCPUs (AMD EPYC)."]}